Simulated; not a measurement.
{"formula": "Fr3NpF7", "space_group": "Cm", "property": "refractive index and optical absorption", "method": {"name": "r²SCAN by independent particles, moved to HSE06's gap, without excitons, local fields, phonons or spin–orbit coupling", "program": "dft", "known_error": "We have no test on magnets, and in our tests on 54 other crystals with direct gaps over 1.2 eV, it missed the refractive index measured below the gap by 3% on average."}, "notes": ["Spin–orbit coupling, which is left out, splits a partly filled f shell, and may change the gap and this spectrum markedly.", "The onsets share the error of HSE06's gap. We have no test on such magnets, and in our tests on four magnetic dioxides of actinides HSE06 missed the measured gap by 0.3 eV on average.", "The remaining notes are on the crystal's structure and ground state.", "Nearly all the compounds of Fr from which the hull is built are copies of like elements' compounds, so a missing competing phase is likelier than usual.", "A partly filled 5f shell has several states in r²SCAN, and a calculation can end in one that is up to 0.1 eV per atom above the lowest, with another gap and another ranking of the magnetic orders.", "The ground state's moments on neptunium are the spins alone, without the orbital moments that spin–orbit coupling brings. The real moments on neptunium, and their order, may be quite different, or they may vanish.", "r²SCAN puts the filled 5f levels of neptunium too high and the empty ones too low, so the real gap may be much wider than r²SCAN's, as it was by 1.5 to 2 eV in our tests of three dioxides.", "With spin–orbit coupling a gap in r²SCAN is usually too narrow, so it needn't be nearer the real one than the gap without.", "r²SCAN can choose the wrong magnetic order, or give one to a crystal that really has none."], "caution": "Some of these results are doubtful; see the notes after them.", "values": {"refractive_index_at_long_wavelengths": 1.5, "electronic_permittivity": 2.24, "refractive_index_at_589_nm": 1.51, "birefringence_at_long_wavelengths": 0.009, "birefringence_at_589_nm": 0.009, "abbe_number": 80, "onset_of_direct_absorption_at_1_per_μm_eV": 7.02, "onset_above_band_gap_eV": 2.76, "onset_of_direct_absorption_at_10_per_μm_eV": 7.59, "direct_absorption_at_589_nm_per_μm": 0, "efficiency_of_an_ideal_solar_cell_0.5_μm_thick_by_direct_absorption_percent": 0.0}, "structure": {"cell": {"a": 9.614, "b": 9.13, "c": 7.786, "beta": 124.07}, "sites": [["Fr", "2a", 0, 0, 0], ["Fr", "4b", 0.0017, 0.2596, 0.4972], ["Np", "2a", 0.5429, 0, 0.0278], ["F", "2a", 0.3792, 0, 0.1447], ["F", "2a", 0.6317, 0, 0.8171], ["F", "2a", 0.8333, 0, 0.2298], ["F", "4b", 0.1294, 0.2972, 0.2233], ["F", "4b", 0.3762, 0.1669, 0.7977]], "relaxed_in": "r²SCAN", "starting_structure": "a guess, made by putting other elements into another crystal's structure, with its cell estimated from like compounds, by learned potentials and a fit to DFT's volumes"}, "ground_state": {"method": "r²SCAN", "program": "dft", "energy_above_hull_meV_per_atom": 0, "magnetic_order": "antiferromagnetic"}, "notes_on_the_results": {"notes": ["Every transition is moved up by 2.30 eV, which makes the least direct gap 4.26 eV, as in HSE06. That is also its band gap.", "The transition across r²SCAN's least direct gap is forbidden or nearly so: its Kane energy 2|p|²/m is under 0.01 eV. No transition at that point up to 3.0 eV higher has a mean Kane energy of 1 eV.", "Direct absorption that is under 1 per μm, but can still matter in a thick piece, begins at the least direct gap of 4.26 eV.", "Some polarisation reaches 1 per μm at 4.26 eV, and each has done so by 7.03 eV. But they don't all reach it at once until 7.42 eV.", "Up to 11 eV, the mean ε₂, smoothed by 0.1 eV, has peaks of 0.41 at 7.7 eV, 1.0 at 9.3 eV and 0.71 at 10.5 eV.", "The shift exceeds the gap that it corrects, so the strength of the absorption near the edge is uncertain. Where that absorption is strong, the index is uncertain too, even at long wavelengths. In a magnet one shift for all transitions is crude, and those within an ion's own shell, which colour many such crystals, are missing. With Np, spin–orbit coupling could lower the edge by anything from almost nothing to about 1.2 eV, and no value from this spectrum is corrected for that. If p, d or f levels of Np form a band edge, spin–orbit coupling mixes them, which can brighten a weak or forbidden transition, though not one that parity forbids, and can shrink the spread between polarisations. r²SCAN misplaces the f levels of Np, so the transitions from or to them are unreliable."]}, "run_times": {"this_property": ["HSE06 single point with band energies, 2 runs (22 atoms, 12 k-points, bands at 3 k-points, spin-polarised): 9.8 to 14 min each on 32 vCPUs.", "PBEsol+U single point, 2 runs (22 atoms, 6 k-points, spin-polarised): 22 s to 6.5 min each on 4 vCPUs (Intel Xeon).", "PBEsol+U search for the lowest filling of the orbitals (22 atoms, 6 k-points, spin-polarised, light settings): 5.4 min on 4 vCPUs (Intel Xeon).", "r²SCAN single point with independent-particle optics, 2 runs (22 atoms, 72 k-points, spin-polarised): 13 min (1 k-point for the optics, 63 empty bands) and 28 min (127 empty bands, k·p interpolation between the k-points) on 32 vCPUs.", "Together these used 35 vCPU-hours."]}}